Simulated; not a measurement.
{"formula": "Ba3Zn2As4", "space_group": "C2/m", "property": "phonon-limited electrical resistivity", "method": {"name": "An attempt at harmonic phonons and their coupling to the electrons by linear response in r²SCAN, without spin–orbit coupling, and then at the Boltzmann equation, whose result our own script scales to the converged plasma energy", "program": "dft"}, "notes": ["The second relaxation and the linear response have no dispersion forces."], "caution": "Some of these results are doubtful; see the notes after them.", "values": {"resistivity_300K_microohm_cm": null}, "structure": {"cell": {"a": 16.849, "b": 4.467, "c": 7.201, "beta": 113.36}, "sites": [["Ba", "2a", 0, 0, 0], ["Ba", "4i", 0.1444, 0, 0.5835], ["Zn", "4i", 0.3297, 0, 0.0395], ["As", "4i", 0.2062, 0, 0.1625], ["As", "4i", 0.4887, 0, 0.3198]], "relaxed_in": "r²SCAN+rVV10", "starting_structure": "a measured one from the Crystallography Open Database"}, "ground_state": {"method": "r²SCAN+rVV10", "program": "dft", "energy_above_hull_meV_per_atom": 3, "magnetic_order": "none"}, "notes_on_the_results": {"notes": ["No value is given. It is a semimetal or a poor metal, with a plasma energy of 0.9 eV in r²SCAN, whose few carriers depend too much on the functional and the mesh.", "The run's numbers follow all the same. They may be far off.", "The DFT code relaxed the crystal again in r²SCAN, where its volume is 1.8% larger. Linear response gave its harmonic phonons and their coupling to the electrons, on a mesh that stands for a supercell 13 Å wide. The electrons' smearing of 0.4 eV, with which the phonons were calculated, can hide a weak charge-density wave. For the sums over the Fermi surface, the phonons and their coupling were interpolated onto a much denser mesh.", "By the Boltzmann equation, phonons give a perfect crystal 414 μΩ cm at 300 K, as the inverse of its mean conductivity. Its principal values are 251 at 1° to c, 316 along b and 9196 at 22° to a.", "Carriers, in r²SCAN: a plasma energy of 0.85 eV, 0.10 states per eV per atom at the Fermi level, and a root mean square speed of 0.29 × 10⁶ m/s. The plasma energy is a root mean square over directions. Its principal values are 0.194 at 22° to a, 0.936 along b and 1.12 at 1° to c.", "Scattering: λ = 0.32, and λ_tr = 0.33 with each collision counted by how much it turns the current. Half of λ_tr comes from phonons under 11.4 meV. The lifetime, by Drude's formula, is 16.3 fs.", "In μΩ cm, the resistivity is 1207 λ_tr over the square of the plasma energy in eV, times 0.98 for how fully 300 K excites the phonons, and times 0.77 for the rest: the current favours the states that scatter least, and the bands change within kT of the Fermi level. With only the temperature and the phonons' excitation changed, as in Ziman's formula, it rises by 0.348% per K at 300 K, and falls to 80.6 μΩ cm at 77 K, where that formula errs high. Half of the resistivity at 77 K comes from phonons under 10.6 meV.", "The mean free path, weighted by the current, is 4.80 nm. A square wire 8 nm wide along b, the best of three directions at right angles, would have 436 μΩ cm, if its walls scatter every electron diffusely. Wires in other directions may differ: in our two tests on cubic metals, they gave up to 7% more in NiAl, and about twice as much in ReO₃.", "By Drude's formula, the resistivity is scaled from the plasma energy on the Fermi surface's mesh to the converged one. The mean free path isn't scaled, and its change with the mesh isn't given. With an eighth of the points on the mesh for the Fermi surface, the resistivity comes out 1% lower, and changes by up to 4% along single directions, and the wire's differs by 1%. The density of states on the mesh for the Fermi surface is 9% above the converged one, so λ is probably about as much too high. The figure that is given for the states at the Fermi level is the converged one, and not the mesh's. The phonons' own mesh wasn't refined. The phonons were calculated directly at none of the wavevectors that would double the primitive cell, so an instability there could be missed.", "The remaining notes are on the crystal's structure and ground state.", "The ground state's bands, in r²SCAN+rVV10, touch or overlap only slightly, and that functional can close a real gap."], "on_the_method": {"known_error": "In our tests it gave 0.35 to 1.6 times the measured resistivities of 37 compounds, and typically 0.85 times. Those runs had passed the checks that this one failed."}}, "run_times": {"this_property": ["r²SCAN single point (9 atoms, 50 k-points): 11 s on 4 vCPUs (AMD EPYC).", "r²SCAN single point (9 atoms, 384 k-points): 14 s on 16 vCPUs (AMD EPYC).", "r²SCAN relaxation (9 atoms, 160 k-points, 5 steps): 14 s on 16 vCPUs (AMD EPYC).", "r²SCAN DFPT electron–phonon coupling with its ground state, Boltzmann resistivity and Eliashberg equations (9 atoms, 72 k-points, 9-point q-mesh, 1,944-point fine k- and q-mesh): 88 min on 60 vCPUs (Intel Xeon).", "Together these used 88 vCPU-hours."]}}